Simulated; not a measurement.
{"material": "amorphous SiO₂/largely crystalline HfO₂ with an oxide layer of 75% La and 25% Li", "family": "dipole layers between amorphous silica and largely crystalline hafnia", "design": {"dopant": "La", "codopant": "Li", "share": 25}, "added_cations_1e14_per_cm2": {"La": 5.44, "Li": 1.81}, "method": "Learned potentials made this structure. NEP89 quenched the two films, and PET-MAD relaxed them, and then, with every mass set to 25 u, melted the middle of the stack at 5000 K, held it at 3200 K for 4.5 ps, cooled it to 1400 K in 9 ps and then to 100 K, and relaxed it. r²SCAN at 500 eV (PAW, Γ point, dipole correction) then relaxed it for up to 12 steps, towards 0.12 eV/Å. Atoms tagged 0 stayed where the potentials put them, and those tagged 2 moved as one body. The undoped stacks' and crystalline oxides' values were calculated beforehand in the DFT code, with the same PAW files. A threshold shift is the vacuum step of a blank, which is the same stack with a layer of HfO₂, less this stack's.", "check_against_measurements": "This method missed its check: for six elements, differences between mean shifts were 0.32 V off, where 0.25 was allowed and predicting no change gives 0.44. That supports a large change's direction, and not its size. The other quantities are unchecked. No measured shift was compared for Li.", "limits": "There is no silicon channel, gate metal or fixed charge, and the layer was put at the interface by hand. The potentials have no explicit long-range electrostatics. PET-MAD's energies favour large dipoles more than r²SCAN's do, so it probably exaggerates differences between layers. The slab's free faces can set its gap. The melt's height is fixed by an assumed volume for each oxide, which the added thickness mostly repeats.", "note": "This is one small glass. Its step scatters from glass to glass by 0.6 to 1.2 V, depending on the layer, so only the mean of many is a prediction. A state's shares are as the DFT code divides it among the atoms, and another division would give other shares.", "zero_of_the_shifts": "The blank only adds HfO₂ to HfO₂, which should shift nothing, yet its vacuum step lies 0.26 ± 0.05 V from that of the stack with no layer, for an unknown cause. So the zero of these shifts is unsure by about that much, and those from the blank were mostly more negative than the measured ones.", "threshold_shift_of_all_cells_V": {"mean": -0.738, "standard_error": 0.068, "cells": 127, "mean_from_the_stack_with_no_layer": -0.471}, "r2SCAN": {"vacuum_step_hafnia_less_silica_eV": -1.25, "slab_gap_eV": 4.037, "highest_filled_state_shares": {"Si": 0.05, "O": 0.94, "Hf": 0.0, "La": 0.01, "Li": 0.0}, "lowest_empty_state_shares": {"Si": 0.0, "O": 0.4, "Hf": 0.59, "La": 0.0, "Li": 0.0}, "threshold_shift_V": -0.123, "largest_force_left_eV_per_angstrom": 0.461, "dopants": {"La": {"effective_coordination_number": 5.56, "oxygen_bond_angstrom": 2.453, "share_of_its_oxygens_on_Si": 0.52, "share_of_its_oxygens_on_Hf": 0.6}, "Li": {"effective_coordination_number": 4.2, "oxygen_bond_angstrom": 1.989, "share_of_its_oxygens_on_Si": 0.67, "share_of_its_oxygens_on_Hf": 0.56}}, "Si_O_Si_bridges": 41, "oxygens_on_one_Si": 15, "O_O_bonds": 0}, "structure_from_the_learned_potentials": {"cell_angstrom": [10.5, 10.5, 29.0], "elements": "Si Si Si O Si O Si O O O O Si Si Si Si O O Si O Si Si O O Si O Si O O Si O O Si O Si O Si Si O Si Si Si O O O O O O O O Si O O O O Si O O O O O O O O O O O O O O O O O O Hf Hf O O O O O O O O O Hf O O O O O O O O Hf O O O Hf O Hf O O Hf O Hf Hf Hf O O O Hf O O Hf Hf O O Hf O O Hf Hf O O O Hf Hf O O Hf Hf O Hf O O O O Hf Hf O O Hf O O O O O O O La La O Li O La O Li La La O La O", "tags": "101111000111011101011101101001101000010001110000010101001001000001010111211112112111222122212111221211221122222222112222112121111211212112121221111111111111111111", "positions_angstrom": [[3.109, 4.19, 12.837], [4.583, 10.281, 6.229], [4.359, 7.514, 10.37], [7.492, 6.06, 12.311], [5.708, 8.546, 18.812], [8.211, 4.279, 10.212], [7.96, 3.932, 8.615], [3.571, 0.845, 5.471], [2.392, 4.998, 7.733], [1.503, 3.779, 12.982], [5.786, 7.006, 9.713], [8.606, 5.456, 11.27], [2.43, 1.911, 5.988], [3.373, 10.311, 10.878], [4.786, 2.58, 10.803], [2.674, 0.723, 9.754], [4.439, 0.126, 7.832], [10.403, 3.577, 12.732], [9.932, 1.533, 7.488], [9.216, 1.115, 11.492], [7.593, 6.949, 13.782], [4.854, 7.474, 11.873], [4.771, 2.489, 9.01], [0.695, 9.193, 11.772], [3.618, 3.615, 11.347], [3.667, 1.329, 8.634], [3.156, 6.597, 9.821], [2.744, 3.464, 5.56], [8.448, 7.494, 6.786], [0.448, 8.231, 12.998], [8.698, 6.189, 14.657], [3.612, 7.319, 6.516], [10.052, 2.502, 11.573], [7.721, 10.218, 6.048], [0.664, 5.128, 5.867], [2.115, 6.365, 8.565], [6.062, 6.389, 8.255], [7.369, 0.848, 15.485], [2.249, 4.91, 6.108], [8.604, 1.15, 8.341], [9.87, 1.815, 5.884], [3.967, 3.347, 13.954], [8.063, 0.882, 12.586], [8.867, 6.834, 10.408], [9.361, 3.34, 5.546], [0.924, 1.578, 5.419], [7.606, 2.42, 8.156], [9.434, 7.773, 8.064], [8.337, 8.736, 5.746], [10.066, 7.427, 9.493], [4.711, 6.505, 7.394], [6.126, 2.732, 11.6], [7.852, 10.403, 7.66], [4.11, 9.092, 10.102], [9.651, 4.77, 6.29], [9.295, 4.494, 7.862], [0.666, 6.282, 9.23], [6.132, 10.405, 5.702], [3.072, 6.178, 5.46], [9.926, 5.041, 12.11], [4.128, 8.732, 5.93], [7.008, 7.414, 7.48], [8.808, 6.131, 5.956], [6.715, 4.896, 8.244], [2.352, 7.602, 7.526], [10.319, 0.023, 12.048], [8.712, 0.802, 5.304], [0.299, 8.641, 10.283], [2.51, 1.845, 7.615], [8.876, 0.857, 9.912], [6.108, 6.818, 14.448], [9.567, 3.25, 14.053], [8.658, 1.516, 23.622], [2.981, 6.628, 19.548], [8.674, 10.447, 19.578], [2.309, 2.873, 17.442], [2.684, 5.005, 16.1], [8.627, 3.267, 21.668], [0.731, 1.002, 15.745], [5.763, 4.506, 16.285], [0.973, 8.502, 23.696], [10.494, 5.093, 16.081], [6.934, 9.63, 18.97], [4.63, 5.0, 20.035], [4.782, 5.004, 22.152], [8.661, 8.508, 23.632], [8.625, 10.255, 21.676], [9.57, 8.523, 19.965], [5.902, 3.257, 21.856], [3.412, 1.508, 23.634], [8.63, 6.766, 21.666], [4.7, 9.478, 17.862], [0.657, 6.76, 21.867], [3.306, 2.993, 19.513], [4.743, 3.266, 18.101], [9.771, 5.088, 20.034], [3.413, 8.499, 23.622], [7.371, 6.757, 23.248], [4.54, 1.316, 19.95], [10.038, 5.012, 22.153], [4.589, 9.57, 13.911], [7.92, 8.496, 13.492], [7.366, 3.262, 23.248], [3.378, 6.738, 21.674], [8.574, 6.66, 19.453], [3.171, 10.16, 19.462], [10.038, 8.507, 22.165], [3.372, 10.261, 21.677], [3.373, 3.248, 21.668], [3.411, 4.995, 23.628], [10.038, 1.51, 22.16], [0.971, 1.51, 23.69], [0.968, 5.01, 23.686], [7.369, 10.259, 23.256], [4.001, 3.481, 16.004], [10.146, 3.154, 17.901], [0.65, 3.26, 21.87], [2.122, 10.255, 23.266], [6.222, 8.505, 23.68], [0.651, 10.257, 21.882], [8.884, 3.257, 19.508], [5.663, 5.163, 18.246], [6.217, 5.008, 23.678], [2.066, 10.133, 17.677], [8.658, 5.016, 23.619], [1.246, 4.683, 17.508], [4.421, 7.555, 13.796], [4.397, 0.96, 11.452], [7.658, 1.748, 18.941], [2.121, 6.752, 23.259], [0.459, 8.43, 17.917], [2.013, 8.473, 19.645], [4.781, 1.509, 22.158], [6.611, 7.15, 18.779], [6.219, 1.515, 23.681], [9.894, 1.534, 20.097], [4.292, 6.658, 18.042], [4.789, 8.503, 22.156], [0.799, 1.345, 17.674], [5.897, 10.258, 21.872], [9.87, 10.324, 17.98], [2.122, 3.256, 23.257], [5.903, 6.754, 21.857], [4.372, 1.468, 15.821], [7.618, 4.746, 18.676], [3.162, 5.782, 13.177], [4.645, 8.469, 20.067], [0.411, 8.612, 15.934], [2.273, 9.688, 11.879], [8.518, 4.229, 15.778], [9.218, 10.191, 14.586], [1.64, 6.713, 17.873], [3.176, 6.763, 16.627], [9.449, 7.1, 17.823], [2.688, 10.107, 15.373], [2.127, 4.744, 19.438], [6.887, 7.616, 11.285], [0.882, 6.59, 14.541], [5.899, 1.168, 13.523], [2.934, 7.775, 15.116], [6.01, 1.033, 17.463], [2.027, 1.384, 19.5]]}, "structure_after_r2SCAN": {"cell_angstrom": [10.5, 10.5, 29.0], "elements": "Si Si Si O Si O Si O O O O Si Si Si Si O O Si O Si Si O O Si O Si O O Si O O Si O Si O Si Si O Si Si Si O O O O O O O O Si O O O O Si O O O O O O O O O O O O O O O O O O Hf Hf O O O O O O O O O Hf O O O O O O O O Hf O O O Hf O Hf O O Hf O Hf Hf Hf O O O Hf O O Hf Hf O O Hf O O Hf Hf O O O Hf Hf O O Hf Hf O Hf O O O O Hf Hf O O Hf O O O O O O O La La O Li O La O Li La La O La O", "tags": "101111000111011101011101101001101000010001110000010101001001000001010111211112112111222122212111221211221122222222112222112121111211212112121221111111111111111111", "positions_angstrom": [[3.081, 3.84, 12.808], [4.583, 10.281, 6.229], [4.377, 7.389, 10.394], [7.51, 5.785, 12.262], [5.544, 7.652, 18.469], [8.248, 4.164, 10.196], [7.96, 3.932, 8.615], [3.571, 0.845, 5.471], [2.392, 4.998, 7.733], [1.443, 3.567, 13.024], [5.815, 6.973, 9.719], [8.67, 5.333, 11.219], [2.43, 1.911, 5.988], [3.399, 10.217, 10.824], [4.83, 2.47, 10.791], [2.688, 0.631, 9.715], [4.439, 0.126, 7.832], [10.345, 3.437, 12.675], [9.932, 1.533, 7.488], [9.214, 0.973, 11.472], [7.644, 6.788, 13.611], [4.81, 7.158, 11.886], [4.771, 2.489, 9.01], [0.745, 9.101, 11.755], [3.553, 3.387, 11.294], [3.667, 1.329, 8.634], [3.145, 6.533, 9.821], [2.744, 3.464, 5.56], [8.448, 7.494, 6.786], [0.566, 8.143, 13.006], [8.913, 6.306, 14.465], [3.612, 7.319, 6.516], [10.064, 2.349, 11.524], [7.721, 10.218, 6.048], [0.664, 5.128, 5.867], [2.115, 6.365, 8.565], [6.062, 6.389, 8.255], [7.33, 0.178, 15.343], [2.249, 4.91, 6.108], [8.604, 1.15, 8.341], [9.87, 1.815, 5.884], [3.901, 2.868, 13.831], [8.062, 0.691, 12.541], [8.88, 6.751, 10.403], [9.361, 3.34, 5.546], [0.924, 1.578, 5.419], [7.606, 2.42, 8.156], [9.434, 7.773, 8.064], [8.337, 8.736, 5.746], [10.063, 7.372, 9.478], [4.711, 6.505, 7.394], [6.154, 2.633, 11.594], [7.852, 10.403, 7.66], [4.162, 8.971, 10.145], [9.651, 4.77, 6.29], [9.295, 4.494, 7.862], [0.656, 6.235, 9.197], [6.132, 10.405, 5.702], [3.072, 6.178, 5.46], [10.034, 4.934, 12.003], [4.128, 8.732, 5.93], [7.008, 7.414, 7.48], [8.808, 6.131, 5.956], [6.715, 4.896, 8.244], [2.352, 7.602, 7.526], [10.309, -0.122, 12.035], [8.712, 0.802, 5.304], [0.331, 8.555, 10.275], [2.51, 1.845, 7.615], [8.874, 0.762, 9.888], [6.302, 6.5, 14.496], [9.342, 3.224, 13.894], [8.644, 0.755, 23.378], [2.988, 5.987, 19.345], [8.531, 9.666, 19.319], [2.299, 2.178, 17.246], [2.779, 4.41, 16.054], [8.614, 2.506, 21.423], [0.609, 0.406, 15.628], [5.754, 3.971, 16.086], [0.959, 7.741, 23.451], [10.6, 4.614, 15.842], [6.851, 8.768, 18.614], [4.625, 4.304, 19.784], [4.768, 4.243, 21.907], [8.648, 7.747, 23.387], [8.611, 9.494, 21.431], [9.558, 7.761, 19.716], [5.888, 2.496, 21.611], [3.398, 0.748, 23.389], [8.617, 6.005, 21.422], [4.571, 8.816, 17.664], [0.644, 5.999, 21.622], [3.306, 2.298, 19.265], [4.791, 2.566, 17.882], [9.747, 4.323, 19.808], [3.4, 7.738, 23.378], [7.358, 5.996, 23.004], [4.524, 0.597, 19.718], [10.024, 4.251, 21.909], [4.58, 9.1, 13.838], [7.716, 8.291, 13.036], [7.352, 2.501, 23.004], [3.365, 5.977, 21.429], [8.585, 5.921, 19.239], [3.162, 9.464, 19.25], [10.024, 7.746, 21.92], [3.358, 9.5, 21.433], [3.359, 2.487, 21.424], [3.398, 4.234, 23.384], [10.025, 0.749, 21.916], [0.957, 0.749, 23.446], [0.955, 4.249, 23.441], [7.356, 9.498, 23.012], [4.012, 2.868, 15.863], [10.162, 2.51, 17.723], [0.636, 2.499, 21.625], [2.109, 9.494, 23.021], [6.209, 7.744, 23.435], [0.637, 9.496, 21.638], [8.859, 2.495, 19.263], [5.698, 4.479, 18.056], [6.203, 4.247, 23.433], [1.96, 9.464, 17.534], [8.645, 4.255, 23.374], [1.239, 4.024, 17.301], [4.526, 7.103, 13.813], [4.465, 0.82, 11.373], [7.596, 0.971, 18.781], [2.108, 5.99, 23.014], [0.433, 7.75, 17.738], [1.995, 7.783, 19.492], [4.767, 0.748, 21.913], [6.659, 6.351, 18.609], [6.205, 0.754, 23.436], [9.878, 0.756, 19.811], [4.45, 6.24, 17.871], [4.776, 7.742, 21.911], [0.709, 0.665, 17.598], [5.883, 9.498, 21.627], [9.768, 9.598, 17.754], [2.108, 2.495, 23.012], [5.89, 5.993, 21.613], [4.383, 0.88, 15.586], [7.624, 3.991, 18.388], [3.246, 5.404, 13.187], [4.62, 7.722, 19.851], [0.438, 7.995, 15.8], [2.293, 9.646, 11.842], [8.418, 4.361, 15.635], [9.246, 9.711, 14.498], [1.663, 6.061, 17.718], [3.189, 6.176, 16.5], [9.43, 6.322, 17.571], [2.627, 9.577, 15.2], [2.161, 4.074, 19.213], [7.045, 7.612, 11.286], [0.96, 6.171, 14.306], [5.916, 0.724, 13.441], [3.001, 7.286, 15.076], [5.972, 0.276, 17.249], [2.018, 0.715, 19.326]]}, "run_times": ["melt and quench of 2 cells with the learned potential PET-MAD, 64 runs (162 atoms): 2,010 to 5,324 s each on 4 vCPUs (AMD EPYC, Intel Xeon).", "r²SCAN relaxation, 127 runs (162 atoms): 122 to 1,111 s each on 16 vCPUs (AMD EPYC, Intel Xeon).", "HSE06 single point, 4 runs (162 atoms): 418 to 564 s each on 16 vCPUs (AMD EPYC)."]}